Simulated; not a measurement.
{"series": "WBr5* + Si* → WBr4* + SiBr*, on the clean faces of conductors", "what_changes": "the face", "about": "These values are gathered from the members' own records, and the series may have further members that aren't given here. A pair of members is compared in the methods that have both. The methods disagree on it if two put it in opposite orders, each by more than any stated margin, and it's otherwise too close to tell if one is within that margin. Signs are counted likewise. A percentage is null where the mean size is within the margin. Agreement between methods doesn't show that they're right.", "quantities": [{"quantity": "the reaction's energy, in eV", "methods_and_checks": ["Plane-wave PAW DFT. rev-vdW-DF2 made the structures and vibrations, from starts that learned potentials proposed, and r²SCAN+rVV10, optB88-vdW and RPBE are single points on those structures. optB88-vdW is close kin to rev-vdW-DF2, so their agreement shows little, and RPBE has no dispersion, so it binds large fragments too weakly. A star marks what is adsorbed. Each fragment is alone in its cell on a clean face, where a film that grows is crowded and rough. Energies are electronic, with no zero-point energy unless they say so. Against 9 binding energies of H, O and small molecules on Ru, Rh and Ir, derived from measurements, the mean absolute error was 0.33 eV (29% of the mean size) in rev-vdW-DF2, 0.49 (43%) in r²SCAN+rVV10, 0.33 (29%) in optB88-vdW and 0.29 (25%) in RPBE. In rev-vdW-DF2, all of them were too strong. RPBE's error is mostly that of NH₃ and two alkanes, which it binds too weakly or not at all. In rev-vdW-DF2, 7 differences between them of over 0.2 eV (0.61 on average) were 25% off, and 100% had the right sign. So rev-vdW-DF2 missed our pass mark (0.2 eV and 25%, with differences under 50% off and 85% right in sign). Trends between faces are barely tested. No measured case had a halogen, a precursor or a large ligand, or was on Mo or a compound. In all 26 whole reactions that were checked against tabulated enthalpies (of metal halides, carbonyls and RuO₄), all four methods put the way from the gaseous precursor to the film too far uphill, by a mean 1.6 to 1.9 eV a molecule (47% to 57% of the mean size). Their spread doesn't show this error, and how it's shared among the steps is unknown."], "members": [{"member": "W(110)", "rev-vdW-DF2": -0.26, "r²SCAN+rVV10": -0.28, "optB88-vdW": -0.28, "RPBE": -0.5}, {"member": "tetragonal WSi₂(112)", "note": "WBr4* moves distant atoms of the slab by up to 0.45 Å, so its energy may include a change of the face itself.", "rev-vdW-DF2": -0.07, "r²SCAN+rVV10": 0.1, "optB88-vdW": -0.13, "RPBE": -0.06}], "agreement": {"margin": 0.05, "all methods but RPBE": {"on_each_member's_sign": {"agree": 1, "disagree": 1}, "on_each_pair's_order": {"agree": 1, "disagree": 0}}, "all methods": {"on_each_member's_sign": {"agree": 1, "disagree": 1}, "on_each_pair's_order": {"agree": 1, "disagree": 0}}, "r²SCAN+rVV10 against rev-vdW-DF2": {"on_each_member's_sign": {"agree": 1, "disagree": 1}, "on_each_pair's_order": {"agree": 1, "disagree": 0}, "mean_difference": 0.075, "mean_absolute_difference_as_percent_of_the_mean_size": 57.6, "mean_absolute_difference_in_changes_between_members_as_percent_of_their_mean_size": 100.0}, "optB88-vdW against rev-vdW-DF2": {"on_each_member's_sign": {"agree": 2, "disagree": 0}, "on_each_pair's_order": {"agree": 1, "disagree": 0}, "mean_difference": -0.04, "mean_absolute_difference_as_percent_of_the_mean_size": 24.2, "mean_absolute_difference_in_changes_between_members_as_percent_of_their_mean_size": 21.1}, "RPBE against rev-vdW-DF2": {"on_each_member's_sign": {"agree": 2, "disagree": 0}, "on_each_pair's_order": {"agree": 1, "disagree": 0}, "mean_difference": -0.115, "mean_absolute_difference_as_percent_of_the_mean_size": 75.8, "mean_absolute_difference_in_changes_between_members_as_percent_of_their_mean_size": 131.6}}}]}